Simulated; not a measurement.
{"formula": "BiNiIrO6", "space_group": "P4_2nm", "property": "orbital make-up of the electronic states", "method": {"name": "r²SCAN+U (U = 2.4 eV on Ni), with Löwdin's projections of the states", "program": "our DFT code", "known_error": "In our tests on eleven compounds of Cr to Ni, VASP's U, which acts on other orbitals than our DFT code's, gave the d states 1 to 9 points more of the valence edge, in one made the lowest empty state another band's, and moved the d states' centre up by up to 0.4 eV and the anion's p down by up to 0.6 in the five where those were compared, while another choice of orbitals often changes a share by 10 to 60% of itself."}, "notes": ["Our DFT code projects the states on free atoms' orbitals, made orthogonal by Löwdin's method, and our own script averages over energy, so counts and shares are approximate.", "A shell's centre is the mean energy of the middle 80% of its filled states, over all its element's atoms, and its marks are the means around their 10% and 90% points. Its count includes its share of the bonds, so a formally empty shell has one too.", "What a shell has below the lowest energy that is counted, as in the 2s bands of N, O and F, is left out, so its count can be short.", "Energies are from the valence-band top, and states are counted down to −12 eV, or −17 for Bi 6s. A shell may have gaps between its marks, so its centre is a mean and needn't be a level. Weight in a distant band can pull a mark far out, and the centre too.", "The U lowers the filled states of the shell that it acts on and raises the empty ones, so these figures depend on its size.", "The shares of the highest filled and the lowest empty state are means over any states that are degenerate with them. Those within 0.3 eV can differ, since a flatter band nearby can outweigh that state.", "The rest of the states lies in shells that aren't named, such as most elements' outer s, or in no orbital, as between the atoms. Most metals' empty p shells aren't projected on, so their neighbours' counts and shares take in part of that weight.", "These states are calculated without spin–orbit coupling, which would split Bi 6p and Ir 5d.", "The remaining notes are on the crystal's structure and ground state.", "The magnetic orders were compared without spin–orbit coupling, which is strong on Ir, and can change which is lowest.", "r²SCAN+U can choose the wrong magnetic order, or give one to a crystal that really has none."], "caution": "The crystal's structure or ground state is in some doubt; see the notes after the results.", "structure": {"cell": {"a": 4.68, "c": 9.576}, "sites": [["Bi", "2a", 0, 0, 0], ["Ni", "2a", 0, 0, 0.3307], ["Ir", "2a", 0, 0, 0.6668], ["O", "4c", 0.18, 0.18, 0.503], ["O", "4c", 0.1938, 0.1938, 0.8176], ["O", "4c", 0.2079, 0.2079, 0.171]], "relaxed_in": "r²SCAN+U (U = 2.4 eV on Ni)", "starting_structure": "a calculated one from the Alexandria database"}, "values": {"filled_shells": {"Bi 6s": {"electrons_per_atom": 1.2, "centre_eV": -9.26, "lower_mark_eV": -10.4, "upper_mark_eV": -2.7}, "Bi 6p": {"electrons_per_atom": 1.1, "centre_eV": -5.04, "lower_mark_eV": -7.2, "upper_mark_eV": -1.7}, "Ni 3d": {"electrons_per_atom": 8.1, "centre_eV": -2.97, "lower_mark_eV": -5.6, "upper_mark_eV": -1.2}, "Ir 5d": {"electrons_per_atom": 6.3, "centre_eV": -4.23, "lower_mark_eV": -7.0, "upper_mark_eV": -0.3}, "O 2p": {"electrons_per_atom": 4.9, "centre_eV": -3.5, "lower_mark_eV": -6.7, "upper_mark_eV": -1.0}}, "shares_within_0.3_eV_of_the_valence_band_top_percent": {"O 2p": 54, "Ir 5d": 37, "Ni 3d": 5, "Bi 6p": 1, "the rest": 2}, "shares_within_0.3_eV_of_the_conduction_band_bottom_percent": {"O 2p": 47, "Ir 5d": 41, "Bi 6s": 4, "Ni 3d": 2, "Bi 6p": 2, "the rest": 4}, "shares_of_the_highest_filled_state_percent": {"O 2p": 56, "Ir 5d": 37, "Ni 3d": 5, "the rest": 1}, "shares_of_the_lowest_empty_state_percent": {"O 2p": 46, "Bi 6s": 26, "Ir 5d": 14, "Ni 3d": 4, "Bi 6p": 1, "the rest": 10}}, "ground_state": {"method": "r²SCAN+U", "program": "our DFT code", "energy_above_hull_meV_per_atom": 9, "magnetic_order": "antiferromagnetic"}, "notes_on_the_results": {"notes": ["The remaining notes are on the crystal's structure and ground state.", "The electrons with a U may settle in several states, and this is the lowest that a search found in this cell.", "The ground state's band edges weren't searched for again with spin–orbit coupling, so its gap with that may be too wide.", "The crystal has moments on Ir, which has no U, and in our tests on such compounds the gap in r²SCAN+U was typically a third of HSE06's."]}, "run_times": {"this_property": ["Our DFT code, r²SCAN+U single point with density of states (36 atoms, 5×5×5 k-mesh, 9×9×9 k-mesh for the density of states, spin-polarised): 4.9 min on 16 vCPUs (AMD EPYC)."]}}